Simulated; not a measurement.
{"formula": "Cu2MnGeS4", "space_group": "I-42m", "property": "magnetic ground state among collinear orders", "method": {"name": "r²SCAN", "program": "dft", "known_error": "On insulators without a U in our tests, it told rightly whether a magnet has a net moment or is an antiferromagnet in 124 of 135, missed measured ordered moments by 0.4 μB on average, and gave an order to 9 of 22 that really have none. Its competing phases and elements may have used any of our builds. Put on one zero, their energies agreed within 0.13 meV per atom in nine of ten, but about one magnetic run in fifty ended in another state."}, "notes": ["The moments are spins alone, and a site's is that within a sphere whose radius is about 0.4 of its atom's shortest bond."], "caution": "Some of these results are doubtful; see the notes after them.", "values": {"magnetic_order": "antiferromagnetic", "kind_of_order_is_decided_in_this_method": true, "net_moment_μB_per_formula_unit": 0.0, "site_moments_μB": {"Mn": [4.16, -4.16]}, "list_of_orders": [{"order": "the ground state's order (spins opposed in half of the Mn–Mn pairs at 5.39 Å and half at 6.47 Å)", "energy_meV_per_magnetic_atom": -10.0}, {"order": "spins opposed in all of the Mn–Mn pairs at 5.39 Å and half at 6.47 Å", "energy_meV_per_magnetic_atom": -4.5}, {"order": "spins opposed in none of the Mn–Mn pairs at 5.39 Å and all at 6.47 Å", "energy_meV_per_magnetic_atom": -0.7}, {"order": "parallel spins", "energy_meV_per_magnetic_atom": 0}]}, "structure": {"cell": {"a": 5.39, "c": 10.455}, "sites": [["Cu", "4d", 0, 0.5, 0.25], ["Mn", "2a", 0, 0, 0], ["Ge", "2b", 0, 0, 0.5], ["S", "8i", 0.2364, 0.2364, 0.3712]], "relaxed_in": "r²SCAN", "starting_structure": "a calculated one from the Alexandria database"}, "ground_state": {"method": "r²SCAN", "program": "dft", "energy_above_hull_meV_per_atom": 0}, "notes_on_the_results": {"notes": ["By their coarse meshes of k-points, the list's energies can be several meV off.", "Spins are opposed in half of the Mn–Mn pairs at 5.39 Å and in half at 6.47 Å. The spins form alternating (101) layers, 4.8 Å apart.", "This is the lowest state found from four collinear starts. The list's distances and energies, per Mn, are from rougher runs with fewer k-points, on the structure relaxed from parallel spins. With the full k-points, and relaxed only where that promised a gain, this state lies 9.5 meV per Mn below parallel spins. Relaxing this order promised next to no gain, so its structure is the one to which the parallel start relaxed.", "Without a U, the gap in r²SCAN of a compound with moments on an open d shell can be several times too narrow."]}}